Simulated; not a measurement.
{"formula": "AgBiOSe", "space_group": "P4/nmm", "property": "refractive index and optical absorption", "method": {"name": "r²SCAN with spin–orbit coupling, by independent particles, with the shift that would give HSE06's gap without the coupling, and without excitons, local fields or phonons", "program": "dft", "known_error": "In our tests it missed 15 measured gaps of compounds of Tl, Pb or Bi by 0.4 eV on average, mostly too low, and eight refractive indices were 4% too high."}, "notes": ["Each transition is smeared by 0.1 eV, which limits how well an onset is placed.", "The remaining notes are on the crystal's structure and ground state.", "The ground state's two gaps alone don't show whether spin–orbit coupling has inverted the bands.", "r²SCAN puts Cu's and Ag's filled d levels too high, so such a compound's gap is typically 0.6 to 1.1 eV too narrow, and can close.", "With spin–orbit coupling a gap in r²SCAN is usually too narrow, unless the bands are inverted, so it needn't be nearer the real one than the gap without."], "values": {"refractive_index_at_long_wavelengths": 3.4, "electronic_permittivity": 11.5, "refractive_index_at_589_nm": 4.11, "refractive_index_at_589_nm_by_polarisation": {"across c": 4.04, "along c": 4.28}, "birefringence_at_long_wavelengths": 0.173, "birefringence_at_589_nm": 0.243, "abbe_number": null, "onset_of_direct_absorption_at_1_per_μm_eV": 1.2, "onset_above_band_gap_eV": 0.29, "onset_of_direct_absorption_at_10_per_μm_eV": 1.77, "direct_absorption_at_589_nm_per_μm": 22, "efficiency_of_an_ideal_solar_cell_0.5_μm_thick_by_direct_absorption_percent": 23.1}, "structure": {"origin_choice": 2, "cell": {"a": 3.992, "c": 9.575}, "sites": [["Ag", "2a", 0.75, 0.25, 0], ["Bi", "2c", 0.25, 0.25, 0.3716], ["O", "2b", 0.75, 0.25, 0.5], ["Se", "2c", 0.25, 0.25, 0.7982]], "relaxed_in": "r²SCAN", "starting_structure": "a calculated one, made by putting other elements into a structure from the Materials Project or the Crystallography Open Database and relaxing it with the learned potential PET-OMat"}, "ground_state": {"method": "r²SCAN", "program": "dft", "energy_above_hull_meV_per_atom": 0, "magnetic_order": "none"}, "notes_on_the_results": {"notes": ["Every transition is moved up by 0.42 eV, which without the coupling would make the least direct gap 1.36 eV, as in HSE06. The coupling narrows r²SCAN's least direct gap by 0.31 eV, to 0.64 eV, which the shift makes 1.06 eV. It narrows r²SCAN's band gap by 0.21 eV, and the same change turns the 1.13 eV in HSE06 into 0.91 eV.", "Some polarisation reaches 1 per μm at 1.13 eV, and at 1.62 eV all of them do, a spread of 0.48 eV. By axis, it is first reached at 1.13 eV across c and 1.62 eV along c.", "Up to 8 eV, the mean ε₂, smoothed, has peaks of 9.8 at 2.3 eV, 12 at 3.2 eV and 11 at 5.3 eV.", "Light of 589 nm lies above the direct gap, so the index there is the real part of a complex one, which we haven't tested and which can change fast with the wavelength. The mean index doesn't rise from 656 nm to 486, where it is 4.09 and 3.52, so it has no Abbe number.", "Sunlight (AM1.5G) offers 52.1 mA/cm² above the band gap of 0.91 eV, of which a film 500 nm thick on a mirror, with no reflection at its front, absorbs 40.6 by direct transitions. With only the radiative loss of a perfect absorber with that gap, a film's efficiency would be 23.1%.", "Without the coupling, by the same functional and shift, absorption would reach 1 per μm at 1.43 eV, which is 0.30 eV above its band gap of 1.13 eV; the spread between polarisations would be 0.66 eV; at 589 nm the absorption would be 5.1 per μm and the index 3.85; a film's efficiency would be 23.5%."]}, "run_times": {"this_property": ["r²SCAN single point, 2 runs (8 atoms): 6 s (64 k-points) and 8 s (256 k-points) on 4 vCPUs (AMD EPYC).", "HSE06 single point with band energies (8 atoms, 147 k-points, bands at 6 k-points): 33 s on 16 vCPUs (AMD EPYC).", "HSE06 single point (8 atoms, 147 k-points): 26 s on 16 vCPUs (AMD EPYC).", "r²SCAN+SOC single point with band energies (8 atoms, 100 k-points, with a search for the band edges over many further k-points): 13 s on 16 vCPUs (AMD EPYC).", "r²SCAN+SOC ground state and band symmetries (8 atoms, 256 k-points): 30 s on 16 vCPUs (AMD EPYC).", "r²SCAN+SOC single point with independent-particle optics (8 atoms, 216 k-points, 13,824-point k-mesh for the optics, 62 empty bands): 33 min on 32 vCPUs (Intel Xeon).", "r²SCAN single point with independent-particle optics (8 atoms, 216 k-points, 13,824-point k-mesh for the optics, 31 empty bands): 2.5 min on 16 vCPUs (AMD EPYC).", "r²SCAN single point with independent-particle optics (8 atoms, 200 k-points, 31 empty bands): 97 s on 4 vCPUs (AMD EPYC).", "Together these used 19 vCPU-hours."]}}